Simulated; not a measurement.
{"formula": "K2Ti6O13", "space_group": "C2/m", "property": "refractive index and optical absorption", "method": {"name": "r²SCAN by independent particles, moved to HSE06's gap, without excitons, local fields, phonons or spin–orbit coupling", "program": "dft", "known_error": "In our tests on 54 crystals with direct gaps over 1.2 eV, it missed the refractive index measured below the gap by 3% on average, while Abbe numbers were about a quarter too high, and absorption near the edge was often only half the measured."}, "notes": ["The onsets share the error of HSE06's gap. In our tests on 35 oxides of early transition metals to which it gave over 4 eV, HSE06's gap was always wider than the measured one, mostly an edge of absorption, by 1.0 eV on average.", "Coordinates of k are in the reciprocal axes of the conventional cell.", "The remaining notes are on the crystal's structure and ground state.", "In a wide-gap oxide of Ti, V, Nb, Ta, Mo or W, the gap in r²SCAN is typically 0 to 15% below the measured edge of absorption, by our tests."], "values": {"refractive_index_at_long_wavelengths": 2.1, "electronic_permittivity": 4.43, "refractive_index_at_589_nm": 2.17, "refractive_index_at_589_nm_by_polarisation": {"at 3° from a": 2.13, "along b": 2.14, "nearly perpendicular to the ab plane": 2.25}, "birefringence_at_long_wavelengths": 0.108, "birefringence_at_589_nm": 0.12, "abbe_number": 23, "onset_of_direct_absorption_at_1_per_μm_eV": 4.56, "onset_above_band_gap_eV": 0.07, "onset_of_direct_absorption_at_10_per_μm_eV": 4.72, "direct_absorption_at_589_nm_per_μm": 0, "efficiency_of_an_ideal_solar_cell_0.5_μm_thick_by_direct_absorption_percent": 0.0}, "structure": {"cell": {"a": 15.625, "b": 3.787, "c": 9.138, "beta": 99.81}, "sites": [["K", "4i", 0.4545, 0, 0.2448], ["Ti", "4i", 0.1146, 0, 0.0965], ["Ti", "4i", 0.1709, 0, 0.4376], ["Ti", "4i", 0.2319, 0, 0.7761], ["O", "2a", 0, 0, 0], ["O", "4i", 0.0779, 0, 0.2908], ["O", "4i", 0.1346, 0, 0.6159], ["O", "4i", 0.1669, 0, 0.9157], ["O", "4i", 0.2392, 0, 0.2406], ["O", "4i", 0.2965, 0, 0.5716], ["O", "4i", 0.3581, 0, 0.887]], "relaxed_in": "r²SCAN", "starting_structure": "a measured one from the Crystallography Open Database"}, "ground_state": {"method": "r²SCAN", "program": "dft", "energy_above_hull_meV_per_atom": 0, "magnetic_order": "none"}, "notes_on_the_results": {"notes": ["Every transition is moved up by 1.19 eV, which makes the least direct gap 4.56 eV, as in HSE06. The band gap in HSE06 is 4.50 eV, and without phonons nothing is absorbed between the two.", "The transition across r²SCAN's least direct gap, at the zone-boundary point k = (0.5, 0.5, 0), is weak: its Kane energy 2|p|²/m is 0.05 eV, as a mean over polarisations. The first transition at that point whose mean Kane energy is 1 eV or more lies 1.22 eV higher.", "Up to 12 eV, the mean ε₂, smoothed, has peaks of 7.3 at 5.9 eV and 5.4 at 9.2 eV."]}, "run_times": {"this_property": ["HSE06 single point with band energies (21 atoms, 25 k-points, bands at 8 k-points): 28 s on 16 vCPUs (Intel Xeon).", "r²SCAN single point with independent-particle optics, 2 runs (21 atoms, 60 k-points): 28 s (1 k-point for the optics, 63 empty bands) and 11 min (90 empty bands) on 4 vCPUs (AMD EPYC).", "Together these used 55 vCPU-minutes."]}}